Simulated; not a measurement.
{"formula": "FeRh2Zn", "space_group": "P4/mmm", "property": "optical response and colour of a metal", "method": {"name": "r²SCAN", "program": "dft", "known_error": "In our tests on 21 metals, its reflectance near 633 nm missed the measured one by 4 percentage points in the median, but by 19 to 28 in copper, TiN and AuAl₂, and in an earlier test by 38 in VN."}, "notes": ["The spectrum is that of independent particles, without local fields or spin–orbit coupling. The free electrons' damping isn't calculated, but taken as 0.1 eV. The transitions between bands are smeared by 0.1 eV, and their lifetimes, which would smooth peaks and dips, are left out.", "A reflectance is a flat surface's at normal incidence, and the colour is that of its mirror reflection in daylight. They and ε are means over polarisations. The film is free-standing and has that mean ε, and the sunlight is AM1.5G. The sphere is far smaller than the wavelength, and a value for a range is a mean over photon energy. The dip is the lowest clear local minimum from 390 to 750 nm, and its place is only rough.", "These are the figures of the magnetic order that is given, and can change much with that order. The plasma energy and colour can be far off if the moments are false.", "The lowest plasmon is taken as the first energy at which ε₁ rises through zero with an ε₂ under 2, or under 5 if that zero is sharp.", "The remaining notes are on the crystal's structure and ground state.", "r²SCAN puts the magnetic metals Cr, Fe and Co too low in energy beside many of their compounds, so one that has been made can seem unstable, most of all where that element is among its competing phases.", "r²SCAN can give a metal moments that are too large, or that the real one lacks, and can choose the wrong order."], "values": {"unscreened_plasma_energy_of_free_electrons_eV": 4.35, "least_unscreened_plasma_energy_over_polarisations_eV": 3.8, "polarisation_of_plasmon_and_onset": "along c", "lowest_plasmon_eV": null, "interband_onset_eV": null, "reflectance_percent": {"450 nm": 62, "550 nm": 62, "633 nm": 63, "650 nm": 63}, "permittivity_at_633_nm": {"ε1": -3.3, "ε2": 33}, "dip_in_reflectance": {"wavelength_nm": 490, "reflectance_percent": 58}, "interband_ε2": {"0.5 eV": 43, "0.75 eV": 42, "1 eV": 34, "1.25 eV": 39, "1.5 eV": 40, "2 eV": 31, "3 eV": 18, "5 eV": 5.5}, "plasmonic_quality_−ε1/ε2_at_633_nm": 0.1, "colour_CIELAB": {"L*": 83, "a*": 2, "b*": 0, "C*": 2}, "sunlight_absorbed_by_an_opaque_piece_percent": 37, "daylight_through_a_10_nm_film_percent": 16, "width_of_hyperbolic_range_eV": 0.0, "absorption_of_a_small_sphere_in_water_um2_per_um3": {"400 to 700 nm": 11, "700 to 1350 nm": 3.5}, "mean_interband_ε2_from_800_to_2500_nm": 40}, "structure": {"cell": {"a": 4.189, "c": 3.018}, "sites": [["Fe", "1a", 0, 0, 0], ["Rh", "2e", 0, 0.5, 0.5], ["Zn", "1c", 0.5, 0.5, 0]], "relaxed_in": "r²SCAN", "starting_structure": "a calculated one from the Open Quantum Materials Database"}, "ground_state": {"method": "r²SCAN", "program": "dft", "energy_above_hull_meV_per_atom": 43, "magnetic_order": "antiferromagnetic"}, "notes_on_the_results": {"notes": ["The free electrons' plasma energy is 4.35 eV (3.8 across c and 5.3 along c). The plasmon is given for light polarised along c, where the crystal conducts best. That polarisation's ε₁ first rises through zero at 0.94 eV, but with an ε₂ of 29 that is too damped to count as a plasmon. That polarisation has no plasmon up to 24 eV.", "Up to 8 eV, the mean ε₂ of the transitions between bands has a local peak of 40 at 1.5 eV. For light polarised along c, the ε₂ of the transitions between bands is already over 1 at 0.3 eV, the lowest energy that is looked at, so no onset is given.", "At 633 nm, by axis, ε is −5.6 + 31i across c and 1.2 + 37i along c.", "The absorption of a small sphere of it in water has no strong, clear peak between 0.5 and 5 eV, but rises to 95 μm² per μm³ by 5 eV. The sphere's plasmon needs ε₁ near −3.5 and a small ε₂.", "From 7.41 eV to 7.84 eV, ε₁ is negative for one polarisation and positive for another, and that is the widest of several such stretches. But to count as hyperbolic it has to be larger in size than ε₂ in both, and no such range is 0.05 eV wide. Within that stretch it comes nearest at 7.56 eV, where ε is 0.16 + 3.6i across c and −0.52 + 3.5i along c.", "The remaining notes are on the crystal's structure and ground state.", "The crystal lies 43 meV per atom above another structure of this formula, one from the Materials Project in space group Fm-3m."]}, "run_times": {"this_property": ["r²SCAN single point with independent-particle optics (8 atoms, 1,920 k-points, 960-point k-mesh for the optics, 127 bands, k·p interpolation between the k-points, spin-polarised): 1.7 min on 16 vCPUs (Intel Xeon)."]}}